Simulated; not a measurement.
{"formula": "NaPd3H2", "space_group": "Cmmm", "property": "orbital make-up of the electronic states", "method": {"name": "r²SCAN, with Löwdin's projections of the states", "program": "our DFT code", "known_error": "In our tests on 61 crystals, our DFT code and VASP agreed within 0.05 eV on a centre and 1 point on a share nine times in ten, but another choice of orbitals often changes a share by 10 to 60% of itself, and typically moves a centre by 0.1 eV, or by 0.3 for an early metal's d and 0.7 for a metal's p."}, "notes": ["Our DFT code projects the states on free atoms' orbitals, made orthogonal by Löwdin's method, and our own script averages over energy, so counts and shares are approximate.", "A shell's centre is the mean energy of the middle 80% of its filled states, over all its element's atoms, and its marks are the means around their 10% and 90% points. Its count includes its share of the bonds, so a formally empty shell has one too.", "Energies are from the Fermi level, and states are counted down to −12 eV. A shell may have gaps between its marks, so its centre is a mean and needn't be a level. Weight in a distant band can pull a mark far out, and the centre too.", "Densities of states are of both spins, and are converged to about 5%, except beside narrow peaks and in dips. Those at the Fermi level are averaged over about 0.1 eV, so beside a steep edge they take in its tail.", "The rest of the states lies in shells that aren't named, such as most elements' outer s, or in no orbital, as between the atoms. Most metals' empty p shells aren't projected on, so their neighbours' counts and shares take in part of that weight."], "values": {"filled_shells": {"Pd 4d": {"electrons_per_atom": 9.5, "centre_eV": -2.52, "lower_mark_eV": -4.5, "upper_mark_eV": -0.9}, "H 1s": {"electrons_per_atom": 1.1, "centre_eV": -6.96, "lower_mark_eV": -8.4, "upper_mark_eV": -3.1}}, "states_at_the_fermi_level_per_eV_per_atom": 0.24, "mean_states_per_eV_per_atom_in_ranges_from_the_fermi_level": {"−1.5 to 0 eV": 0.67, "−0.3 to 0 eV": 0.3, "0 to 0.3 eV": 0.21, "0 to 1.5 eV": 0.16}, "shares_at_the_fermi_level_percent": {"Pd 4d": 66, "H 1s": 12, "the rest": 22}, "states_at_the_fermi_level_per_eV_per_atom_of_its_element": {"Pd 4d": 0.31, "H 1s": 0.088}}, "structure": {"cell": {"a": 5.649, "b": 8.585, "c": 2.819}, "sites": [["Na", "2a", 0, 0, 0], ["Pd", "2b", 0.5, 0, 0], ["Pd", "4f", 0.25, 0.25, 0.5], ["H", "4i", 0, 0.2852, 0]], "relaxed_in": "r²SCAN", "starting_structure": "a calculated one from the Materials Project"}, "ground_state": {"method": "r²SCAN", "program": "our DFT code", "energy_above_hull_meV_per_atom": 17, "magnetic_order": "none"}, "notes_on_the_results": {"notes": ["Within 1.5 eV of the Fermi level the density of states, per eV and atom and averaged over about 0.1 eV, is highest (1.41) at the lower end of that range. Within 1.5 eV of the Fermi level it is lowest (0.14) at +0.75 eV."]}, "run_times": {"this_property": ["Our DFT code, r²SCAN single point with density of states (6 atoms, 832 k-points, 4,508-point k-mesh for the density of states): 11 s on 16 vCPUs (AMD EPYC)."]}}